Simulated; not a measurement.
{"property": "hyperfine couplings of a paramagnetic defect, as ESR and ENDOR would see them", "host": "silicon", "formula": "Si", "defect": "Sn on a site of Si next to an interstitial Si", "symbol": "Sn_Si–Si_i", "charge": 1, "spin_S": "1/2", "method": "Every coupling is calculated by DFT, and not measured, in the plane-wave PAW program VASP 6.6.1 (a patched build), with the tensors as in Szász, Hornos, Marsman and Gali (Phys. Rev. B 88, 075202). Each is under its method's name: the screened hybrid HSE06; DD-PBE0, an unscreened hybrid with a share of 1/ε∞ = 0.089 of exact exchange (with ε∞ from HSE06 in our DFT code); the meta-GGA r²SCAN; or the GGA PBEsol. With less exact exchange a trapped carrier tends to spread further. The cell has 216 sites, on r²SCAN's lattice from our DFT code, with the Γ point alone, a cutoff of 400 eV and the PAW files Si_GW and Sn_d_GW. The starting structure and the spin came from an earlier search over sites, shapes and spins, in r²SCAN and HSE06 in our DFT code. HSE06 relaxed it at that spin, aiming at forces under 0.05 eV/Å. Each method was then made self-consistent at that one structure and spin, from HSE06's orbitals. To show the one k-point's error, which is probably smaller in the hybrids, PBEsol was also run on a 2×2×2 Monkhorst–Pack mesh. It leaves out the frozen core's polarisation at Si and Sn. The calculation is scalar-relativistic, with no spin–orbit coupling, and so has no g shift and no orbital term. It has no vibrations either. Nuclear spins, moments and abundances are from EasySpin's table, after Stone (IAEA INDC(NDS)-0658 and 0650).", "lab_check": "For nuclei other than transition-metal guests' own, the method passed its check against 73 measured couplings of 45 centres: HSE06's median error in a coupling's size was 7%, with 65 within 30%. DD-PBE0's was 7%, r²SCAN's 10% and PBEsol's 19%. HSE06's median error in 16 measured quadrupole couplings' sizes was 8%, and 58 of 71 centres had the point group of their source's model. Signs weren't checked, and many of the measured values were read from abstracts or from others' tables. Another 8 measured centres have no finished calculation.", "known_error": "In tests in HSE06 on a few centres, the largest coupling of the atom with the most spin changed by up to 7% in a cell twice as large (5 centres, in SiC, AlN, Si₃N₄ and HfO₂), by up to 3% with a higher cutoff and finer grids (9 centres), and by under 1% when relaxed further (10). In the first two of those tests, weaker couplings changed by up to 11% and 6%. All of those were at the Γ point. For five more centres in smaller cells of InGaZnO₄, In₂O₃ and ZnO, three of them at a mean-value point, the higher cutoff and finer grids changed none by over 4%. In narrower gaps the spin reaches further, and the errors are larger: for Se⁺ in Si, in PBEsol, 512 sites on a mesh changed the nearest Si's coupling by about 20%, and a weaker one by over a factor of two. Each PAW file was tested on a few small radicals or free ions, against all-electron X2C in PySCF in the same functional, with the coupling's operator by our own code. Each isotope below has VASP's error in a for the worst test with s-like spin, and for the worst with pure p or d spin, whose a comes from polarisation alone, where there was such a test. Those errors are percentages of the all-electron HSE06 value, and a positive one lies on the side away from zero. With p or d spin, much of r²SCAN's and PBEsol's difference from HSE06 in a is this error in the core's treatment, so b and the atoms' spins compare the functionals more fairly. The field gradients weren't tested in that way. Quadrupole couplings of B, Zn, Ga, Ge and In may be somewhat off. Searching 61 defects again, with three times the random moves, found a lower state at 7 of their 183 stable charges (4%).", "definitions": "Couplings are for H = S·A·I, with the state's whole spin S, and include the sign of the isotope's magnetic moment. The isotropic part a is the contact term. The axial part b is half of the dipolar principal value of largest size, so an axial tensor has a + 2b along its axis and a − b across it. At g = 2, 28.0 MHz splits a line by 1 mT. Vzz is the electric field gradient's principal value of largest size, and η is |Vxx − Vyy|/|Vzz|. In the methods other than HSE06, b and Vzz are from the principal values whose axes lie nearest to HSE06's. An atom's spin is the net spin, in electrons, of all the space that is nearer to it than to any other atom, so a vacancy's is shared among its neighbours. The parts by angular momentum are those within its PAW sphere, which misses much of a diffuse orbital and can take in some of a neighbour's. Places are in Å from the defect's middle. They and the axes are in the Cartesian frame of the primitive cell below. A small v is a vacancy.", "notes": ["In the search this charge was never the lowest, at any Fermi level in the gap, so it would be seen only out of equilibrium, as after light or irradiation."], "structure_in_HSE06": {"in_words": "One Si lies between the sites, with 9 Si at 2.43 to 3.06 Å and 1 Sn at 2.68 Å. One Sn lies on a 4-fold site of Si, with 5 Si at 2.52 to 2.68 Å. Those two atoms are 2.68 Å apart.", "atoms_as_element_x_y_z_spin": ["Si -0.12 1.33 0.12 0.24", "Sn 0.12 -1.33 -0.12 0.01", "Si 1.67 0.26 1.37 0.04", "Si -1.37 0.26 -1.67 0.04", "Si -1.32 3.09 1.32 0.05", "Si -1.39 -2.66 1.38 0.00", "Si 1.64 -2.66 -1.64 0.02", "Si 0.10 1.61 2.66 0.04", "Si -2.66 1.61 -0.10 0.04", "Si 1.47 2.94 -1.47 0.02", "Si 0.11 4.35 -0.11 0.01", "Si 0.13 1.61 -2.91 0.02", "Si 2.91 1.61 -0.13 0.02"]}, "spin_on_all_atoms_by_element": {"HSE06": {"Si": 0.98, "Sn": 0.01}, "DD-PBE0": {"Si": 0.98, "Sn": 0.01}, "r²SCAN": {"Si": 0.99, "Sn": 0.01}, "PBEsol": {"Si": 0.99, "Sn": 0.01}, "PBEsol on the mesh": {"Si": 0.98, "Sn": 0.01}}, "isotopes": {"²⁹Si": {"I": "1/2", "γ/2π_MHz/T": -8.465, "natural_abundance_percent": 4.6832, "tests_on_radicals": {"with s-like spin": {"all_electron_a_in_HSE06_MHz": -416, "VASP's_error_percent": {"HSE06": 1, "r²SCAN": -5, "PBEsol": 2}}, "with pure p spin": {"all_electron_a_in_HSE06_MHz": -145, "VASP's_error_percent": {"HSE06": 3, "r²SCAN": -15, "PBEsol": 8}}, "VASP's_error_in_b_in_HSE06_percent": -1}}, "¹¹⁹Sn": {"I": "1/2", "γ/2π_MHz/T": -15.966, "natural_abundance_percent": 8.59, "tests_on_radicals": {"with s-like spin": {"all_electron_a_in_HSE06_MHz": -4108, "VASP's_error_percent": {"HSE06": -2, "r²SCAN": -3, "PBEsol": 4}}, "with pure p spin": {"all_electron_a_in_HSE06_MHz": -1134, "VASP's_error_percent": {"HSE06": -9, "r²SCAN": -22, "PBEsol": 8}}, "VASP's_error_in_b_in_HSE06_percent": 0}}}, "about_the_shells": "No symmetry was imposed on the runs. The approximate point group has those of the crystal's operations that keep the nearby atoms within 0.07 Å (0.2 Å in a flexible network, if its bonds match), and the main spins and their couplings within 15%, in HSE06 or on a mesh if one was run. Spins and tensors are averaged over it, since the supercell and its k-point often have less symmetry than the defect. Where they split like nuclei by more than that, the group found is too low. A shell is the nuclei of one element that lie about as far from the defect's middle and whose principal values match within about 5% of the largest, by symmetry or by chance. Its values are their mean, and its place, neighbours and axis are those of one of them. Only the defect's own atoms, those with the most spin and the most strongly coupled are given, and none that lies nearly as close to the defect's image in the next cell. The values are for one frozen structure, whose spin can be gathered on fewer atoms than ESR finds. A real centre that hops or tunnels between like distortions shows their average, and one on another of the host's sites may differ.", "approximate_point_group": "Cs", "shells": [{"nucleus": "²⁹Si", "count": 1, "role": "the defect's own and the one with the most spin in HSE06", "place_Å": "-0.12 1.33 0.12", "neighbours": "6 Si at 2.43 to 2.77 Å and 1 Sn at 2.68 Å", "spin_on_each_atom": {"HSE06": 0.245, "DD-PBE0": 0.21, "r²SCAN": 0.231, "PBEsol": 0.162, "PBEsol on the mesh": 0.184}, "spin_in_its_sphere_in_HSE06": {"s": 0.01, "p": 0.086, "d": 0.006}, "isotropic_a_MHz": {"HSE06": -74.3, "DD-PBE0": -57.8, "r²SCAN": -79.4, "PBEsol": -48.2, "PBEsol on the mesh": -61.1}, "axial_b_MHz": {"HSE06": -29.1, "DD-PBE0": -24.7, "r²SCAN": -27.7, "PBEsol": -18.4, "PBEsol on the mesh": -21.6}, "principal_values_in_HSE06_MHz": [-132, -45.3, -45.2], "axis_of_b_in_HSE06": "0.63 0.46 -0.63"}, {"nucleus": "¹¹⁹Sn", "count": 1, "role": "the defect's own", "caution": "Some of these results are doubtful; see the notes after them.", "place_Å": "0.12 -1.33 -0.12", "from_the_nearest_atom_with_the_most_spin_Å": 2.68, "neighbours": "5 Si at 2.52 to 2.68 Å", "spin_on_each_atom": {"HSE06": 0.015, "DD-PBE0": 0.015, "r²SCAN": 0.013, "PBEsol": 0.015, "PBEsol on the mesh": 0.015}, "spin_in_its_sphere_in_HSE06": {"p": -0.005, "d": 0.008, "f": 0.001}, "isotropic_a_MHz": {"HSE06": -14.0, "DD-PBE0": -24.4, "r²SCAN": -14.8, "PBEsol": -27.5, "PBEsol on the mesh": -51.7}, "axial_b_MHz": {"HSE06": -3.92, "DD-PBE0": -3.42, "r²SCAN": -4.28, "PBEsol": -3.33, "PBEsol on the mesh": -2.28}, "principal_values_in_HSE06_MHz": [-21.8, -10.7, -9.41], "axis_of_b_in_HSE06": "0.65 0.39 -0.65", "notes_on_the_results": {"caution": ["Between the one k-point and the mesh, PBEsol differs by over a third in this shell's largest hyperfine coupling, so every method is rough there."]}}, {"nucleus": "²⁹Si", "count": 1, "place_Å": "1.47 2.94 -1.47", "from_the_nearest_atom_with_the_most_spin_Å": 2.77, "neighbours": "4 Si at 2.38 to 2.39 Å", "spin_on_each_atom": {"HSE06": 0.016, "DD-PBE0": 0.016, "r²SCAN": 0.015, "PBEsol": 0.016, "PBEsol on the mesh": 0.017}, "spin_in_its_sphere_in_HSE06": {"s": 0.011, "p": -0.001, "d": 0.002}, "isotropic_a_MHz": {"HSE06": -102, "DD-PBE0": -103, "r²SCAN": -105, "PBEsol": -102, "PBEsol on the mesh": -100}, "axial_b_MHz": {"HSE06": 0.61, "DD-PBE0": 0.35, "r²SCAN": 0.81, "PBEsol": 0.06, "PBEsol on the mesh": 0.19}, "principal_values_in_HSE06_MHz": [-102, -102, -101], "axis_of_b_in_HSE06": "0.58 0.58 -0.58"}, {"nucleus": "²⁹Si", "count": 2, "place_Å": "-3.99 2.97 -1.50", "from_the_nearest_atom_with_the_most_spin_Å": 4.5, "neighbours": "4 Si at 2.35 to 2.36 Å", "spin_on_each_atom": {"HSE06": 0.026, "DD-PBE0": 0.024, "r²SCAN": 0.026, "PBEsol": 0.02, "PBEsol on the mesh": 0.022}, "spin_in_its_sphere_in_HSE06": {"s": 0.007, "p": 0.008}, "isotropic_a_MHz": {"HSE06": -66.3, "DD-PBE0": -64.9, "r²SCAN": -67.0, "PBEsol": -63.0, "PBEsol on the mesh": -56.8}, "axial_b_MHz": {"HSE06": -2.44, "DD-PBE0": -2.05, "r²SCAN": -2.23, "PBEsol": -1.51, "PBEsol on the mesh": -1.88}, "principal_values_in_HSE06_MHz": [-71.1, -64.0, -63.7], "axis_of_b_in_HSE06": "0.59 -0.57 0.57"}, {"nucleus": "²⁹Si", "count": 1, "place_Å": "-1.32 3.09 1.32", "from_the_nearest_atom_with_the_most_spin_Å": 2.44, "neighbours": "5 Si at 2.34 to 2.45 Å", "spin_on_each_atom": {"HSE06": 0.05, "DD-PBE0": 0.046, "r²SCAN": 0.047, "PBEsol": 0.04, "PBEsol on the mesh": 0.045}, "spin_in_its_sphere_in_HSE06": {"s": 0.005, "p": 0.009, "d": 0.004}, "isotropic_a_MHz": {"HSE06": -46.8, "DD-PBE0": -42.1, "r²SCAN": -47.0, "PBEsol": -36.9, "PBEsol on the mesh": -40.7}, "axial_b_MHz": {"HSE06": -3.05, "DD-PBE0": -2.83, "r²SCAN": -2.65, "PBEsol": -2.55, "PBEsol on the mesh": -2.8}, "principal_values_in_HSE06_MHz": [-52.9, -44.6, -42.9], "axis_of_b_in_HSE06": "0.16 0.98 -0.16"}, {"nucleus": "²⁹Si", "count": 2, "place_Å": "1.67 0.26 1.37", "from_the_nearest_atom_with_the_most_spin_Å": 2.43, "neighbours": "4 Si at 2.35 to 2.44 Å and 1 Sn at 2.68 Å", "spin_on_each_atom": {"HSE06": 0.041, "DD-PBE0": 0.038, "r²SCAN": 0.04, "PBEsol": 0.033, "PBEsol on the mesh": 0.037}, "spin_in_its_sphere_in_HSE06": {"s": 0.004, "p": 0.01, "d": 0.002}, "isotropic_a_MHz": {"HSE06": -38.2, "DD-PBE0": -34.6, "r²SCAN": -39.8, "PBEsol": -30.3, "PBEsol on the mesh": -31.5}, "axial_b_MHz": {"HSE06": -3.31, "DD-PBE0": -2.96, "r²SCAN": -2.95, "PBEsol": -2.46, "PBEsol on the mesh": -2.81}, "principal_values_in_HSE06_MHz": [-44.9, -35.0, -34.8], "axis_of_b_in_HSE06": "0.99 0.01 -0.17"}, {"nucleus": "²⁹Si", "count": 1, "place_Å": "1.64 -2.66 -1.64", "from_the_nearest_atom_with_the_most_spin_Å": 4.7, "neighbours": "3 Si at 2.33 to 2.34 Å and 1 Sn at 2.53 Å", "spin_on_each_atom": {"HSE06": 0.018, "DD-PBE0": 0.017, "r²SCAN": 0.019, "PBEsol": 0.016, "PBEsol on the mesh": 0.017}, "spin_in_its_sphere_in_HSE06": {"s": 0.004, "p": 0.006}, "isotropic_a_MHz": {"HSE06": -33.1, "DD-PBE0": -33.3, "r²SCAN": -34.9, "PBEsol": -34.3, "PBEsol on the mesh": -30.9}, "axial_b_MHz": {"HSE06": -1.81, "DD-PBE0": -1.64, "r²SCAN": -1.83, "PBEsol": -1.38, "PBEsol on the mesh": -1.64}, "principal_values_in_HSE06_MHz": [-36.8, -31.3, -31.3], "axis_of_b_in_HSE06": "-0.52 0.67 0.52"}, {"nucleus": "²⁹Si", "count": 2, "place_Å": "0.13 1.60 -2.91", "from_the_nearest_atom_with_the_most_spin_Å": 3.06, "neighbours": "4 Si at 2.35 to 2.38 Å", "spin_on_each_atom": {"HSE06": 0.021, "DD-PBE0": 0.021, "r²SCAN": 0.019, "PBEsol": 0.021, "PBEsol on the mesh": 0.02}, "spin_in_its_sphere_in_HSE06": {"s": 0.002, "p": 0.002, "d": 0.002}, "isotropic_a_MHz": {"HSE06": -18.2, "DD-PBE0": -15.9, "r²SCAN": -16.0, "PBEsol": -12.1, "PBEsol on the mesh": -15.5}, "axial_b_MHz": {"HSE06": -1.48, "DD-PBE0": -1.43, "r²SCAN": -1.48, "PBEsol": -1.34, "PBEsol on the mesh": -1.19}, "principal_values_in_HSE06_MHz": [-21.2, -16.8, -16.7], "axis_of_b_in_HSE06": "0.67 0.68 -0.31"}], "agreement_between_methods": {"about": "Each is against HSE06. The overlap is 1 − Σ|s − s′|/Σ(|s| + |s′|) over all atoms, and is 1 where their spins are the same. The counts and the mean are over the shells above that have a principal value of 5 MHz or more in HSE06, and the mean is of the changes' sizes, in the principal value whose axis lies nearest to that of HSE06's largest.", "DD-PBE0": {"overlap_of_the_atoms'_spins": 0.94, "shells_with_the_same_sign_of_a": "8 of 8", "same_strongest_shell": true, "mean_change_in_the_largest_principal_value_percent": 12}, "r²SCAN": {"overlap_of_the_atoms'_spins": 0.97, "shells_with_the_same_sign_of_a": "8 of 8", "same_strongest_shell": true, "mean_change_in_the_largest_principal_value_percent": 4}, "PBEsol": {"overlap_of_the_atoms'_spins": 0.86, "shells_with_the_same_sign_of_a": "8 of 8", "same_strongest_shell": false, "mean_change_in_the_largest_principal_value_percent": 22}}, "host_crystal": {"space_group": "Fd-3m", "primitive_cell_Å": ["0.0000 2.7221 -2.7221", "-2.7221 -2.7221 0.0000", "0.0000 2.7221 2.7221"], "supercell_matrix": [[-3, -6, -3], [-3, 0, 3], [-3, 0, -3]], "nearest_image_Å": 16.3}, "run_times": ["a rough start in PBEsol or PBEsol+U, an HSE06 relaxation, and the couplings in HSE06 and then in the three other methods, and in PBEsol on a mesh, in VASP (217 atoms): 5,383 s on 32 vCPUs (AMD EPYC)."]}